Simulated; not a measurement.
{"formula": "LiAg3Pt2O6", "space_group": "C2/m", "property": "refractive index and optical absorption", "method": {"name": "r²SCAN by independent particles, moved to HSE06's gap, without excitons, local fields, phonons or spin–orbit coupling", "program": "dft", "known_error": "In our tests on 54 crystals with direct gaps over 1.2 eV, it missed the refractive index measured below the gap by 3% on average, while Abbe numbers were about a quarter too high, and absorption near the edge was often only half the measured."}, "notes": ["If p, d or f levels of Pt form a band edge, spin–orbit coupling mixes them, which can brighten a weak or forbidden transition, though not one that parity forbids, and can shrink the spread between polarisations.", "The onsets share the error of HSE06's gap. We have no test on such crystals, and in our tests on nine compounds of Pd, Pt or Ir without moments, none an oxide, fluoride or chloride, HSE06 missed the measured gap by 0.3 eV on average, either way.", "Coordinates of k are in the reciprocal axes of the conventional cell.", "The remaining notes are on the crystal's structure and ground state.", "r²SCAN puts Cu's and Ag's filled d levels too high, so such a compound's gap is typically 0.8 to 1.5 eV too narrow, and can close."], "values": {"refractive_index_at_long_wavelengths": 2.64, "electronic_permittivity": 6.98, "refractive_index_at_589_nm": 2.86, "refractive_index_at_589_nm_by_polarisation": {"at 8° from c": 2.81, "nearly perpendicular to the bc plane": 2.88, "along b": 2.88}, "birefringence_at_long_wavelengths": 0.07, "birefringence_at_589_nm": 0.07, "abbe_number": null, "onset_of_direct_absorption_at_1_per_μm_eV": 2.73, "onset_above_band_gap_eV": 0.46, "onset_of_direct_absorption_at_10_per_μm_eV": 3.15, "direct_absorption_at_589_nm_per_μm": 0, "efficiency_of_an_ideal_solar_cell_0.5_μm_thick_by_direct_absorption_percent": 6.5}, "structure": {"cell": {"a": 5.292, "b": 9.168, "c": 6.472, "beta": 105.98}, "sites": [["Li", "2a", 0, 0, 0], ["Ag", "2d", 0, 0.5, 0.5], ["Ag", "4h", 0, 0.1719, 0.5], ["Pt", "4g", 0, 0.3333, 0], ["O", "4i", 0.3971, 0, 0.1638], ["O", "8j", 0.1157, 0.1707, 0.8362]], "relaxed_in": "r²SCAN", "starting_structure": "a calculated one, made by putting other elements into a structure from the Materials Project or the Crystallography Open Database and relaxing it with the learned potential PET-OMat"}, "ground_state": {"method": "r²SCAN", "program": "dft", "energy_above_hull_meV_per_atom": 0, "magnetic_order": "none"}, "notes_on_the_results": {"notes": ["Every transition is moved up by 1.09 eV, which makes the least direct gap 2.72 eV, as in HSE06. The band gap in HSE06 is 2.27 eV, and without phonons nothing is absorbed between the two.", "The transition across r²SCAN's least direct gap, at a point near k = (0.36, 0.99, −0.35), is weak: its Kane energy 2|p|²/m is 0.42 eV, as a mean over polarisations. The first transition at that point whose mean Kane energy is 1 eV or more lies 0.53 eV higher.", "Some polarisation reaches 1 per μm at 2.72 eV, and at 2.90 eV all of them do, a spread of 0.18 eV. The first polarisation lies at 26° from c and the last at 11° from a, 89° apart.", "Up to 10 eV, the mean ε₂, smoothed by 0.1 eV, has peaks of 8.5 at 4.5 eV and 10 at 5.4 eV.", "The mean index rises by 0.2302 from 656 to 486 nm, for an Abbe number of 8.1, which doesn't count, since the crystal absorbs at or near those wavelengths.", "Sunlight (AM1.5G) offers 9.4 mA/cm² above the band gap of 2.27 eV, of which a film 500 nm thick on a mirror, with no reflection at its front, absorbs 3.6 by direct transitions. With only the radiative loss of a perfect absorber with that gap, a film's efficiency would be 6.5%. With so indirect a gap a real film also absorbs with a phonon's help, as silicon does, and could be far more efficient.", "Spin–orbit coupling, which is left out, widens the band gap by 0.08 eV, but hardly changes the least direct one."]}, "run_times": {"this_property": ["HSE06 single point with band energies (12 atoms, 100 k-points, bands at 6 k-points): 34 s on 16 vCPUs (Intel Xeon).", "r²SCAN single point with independent-particle optics (12 atoms, 108 k-points, 111 bands, k·p interpolation between the k-points): 92 s on 4 vCPUs (Intel Xeon).", "r²SCAN single point with independent-particle optics (12 atoms, 108 k-points, 1 k-point for the optics, 28 empty bands): 25 s on 4 vCPUs (Intel Xeon).", "Together these used 17 vCPU-minutes."]}}